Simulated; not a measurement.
{"formula": "Au3ZnGa2", "space_group": "Pmmn", "property": "optical response and colour of a metal", "method": {"name": "r²SCAN", "program": "dft", "known_error": "In our tests on 21 metals, its reflectance near 633 nm missed the measured one by 4 percentage points in the median, but by 19 to 28 in copper, TiN and AuAl₂, and in an earlier test by 38 in VN."}, "notes": ["The spectrum is that of independent particles, without local fields or spin–orbit coupling. The free electrons' damping isn't calculated, but taken as 0.1 eV. The transitions between bands are smeared by 0.1 eV, and their lifetimes, which would smooth peaks and dips, are left out.", "A reflectance is a flat surface's at normal incidence, and the colour is that of its mirror reflection in daylight. They and ε are means over polarisations. The film is free-standing and has that mean ε, and the sunlight is AM1.5G. The sphere is far smaller than the wavelength, and a value for a range is a mean over photon energy.", "r²SCAN puts the filled d bands of Au too high, so any transitions from them begin too low, in a true metal by some tenths of an eV.", "The lowest plasmon is taken as the first energy at which ε₁ rises through zero with an ε₂ under 2, or under 5 if that zero is sharp. The strongest peak of energy loss can lie far higher. Over 8 eV ε₁ often grazes zero, so the plasmon can be many eV wide, and another zero could have counted. Its energy hasn't been tested against measurement."], "structure": {"origin_choice": 2, "cell": {"a": 3.597, "b": 10.701, "c": 5.271}, "sites": [["Au", "2a", 0.25, 0.25, 0.1573], ["Au", "4e", 0.25, 0.5836, 0.1647], ["Zn", "2a", 0.25, 0.25, 0.6515], ["Ga", "4e", 0.25, 0.5873, 0.6553]], "relaxed_in": "r²SCAN", "starting_structure": "a calculated one from the Alexandria database"}, "values": {"unscreened_plasma_energy_of_free_electrons_eV": 5.94, "least_unscreened_plasma_energy_over_polarisations_eV": 5.82, "polarisation_of_plasmon_and_onset": "none, as they are those of the mean ε", "lowest_plasmon_eV": 11.23, "interband_onset_eV": null, "reflectance_percent": {"450 nm": 69, "550 nm": 71, "633 nm": 68, "650 nm": 68}, "permittivity_at_633_nm": {"ε1": -12, "ε2": 31}, "interband_ε2": {"0.5 eV": 56, "0.75 eV": 42, "1 eV": 51, "1.25 eV": 55, "1.5 eV": 44, "2 eV": 30, "3 eV": 15, "5 eV": 4.4}, "plasmonic_quality_−ε1/ε2_at_633_nm": 0.4, "colour_CIELAB": {"L*": 87, "a*": -2, "b*": 1, "C*": 2}, "sunlight_absorbed_by_an_opaque_piece_percent": 29, "daylight_through_a_10_nm_film_percent": 14, "width_of_hyperbolic_range_eV": 0.0, "absorption_of_a_small_sphere_in_water_um2_per_um3": {"400 to 700 nm": 9.9, "700 to 1350 nm": 3.1}, "mean_interband_ε2_from_800_to_2500_nm": 49}, "ground_state": {"method": "r²SCAN", "program": "dft", "energy_above_hull_meV_per_atom": 20, "magnetic_order": "none"}, "notes_on_the_results": {"notes": ["The free electrons' plasma energy is 5.94 eV (6.0 along a, 5.8 along b and 6.0 along c). With the transitions between bands, the lowest plasmon lies at 11.23 eV, where the mean ε₁ rises through zero and ε₂, with the free electrons' part, is 1.7.", "Up to 8 eV, the mean ε₂ of the transitions between bands has a local peak of 55 at 1.2 eV. It is already over 1 at 0.3 eV, the lowest energy that is looked at, so no onset is given. A clear window, in which it stays under 1 just above the plasmon, is looked for only where the plasmon lies under 5 eV.", "At 633 nm, by axis, ε is −18 + 32i along a, −19 + 33i along b and −0.24 + 28i along c. Depending on the polarisation, it reflects 72% along a, 72% along b and 59% along c, a contrast of 13 points.", "The absorption of a small sphere of it in water has no strong, clear peak between 0.5 and 5 eV, but rises to 121 μm² per μm³ by 5 eV. The sphere's plasmon needs ε₁ near −3.5 and a small ε₂.", "From 0.92 eV to 1.17 eV, ε₁ is negative for one polarisation and positive for another. But to count as hyperbolic it has to be larger in size than ε₂ in both, and no such range is 0.05 eV wide. Within that stretch it comes nearest at 1.04 eV, where ε is 1.1 + 56i along a, 4.4 + 64i along b and −20 + 44i along c."]}, "run_times": {"this_property": ["r²SCAN single point with independent-particle optics (12 atoms, 288 k-points, 144-point k-mesh for the optics, 158 bands, k·p interpolation between the k-points): 2.6 min on 4 vCPUs (AMD EPYC)."]}}